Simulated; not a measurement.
{"formula": "K2Ac2NpS6", "space_group": "C2/m", "property": "electric field gradients and quadrupole couplings", "method": {"name": "r²SCAN+rVV10", "program": "dft", "known_error": "In our tests on 74 crystals, none a known magnet or with a U, 83 quadrupole couplings lay typically 10% from the measured ones, but small ones can be far off, and in four salts with nearly degenerate d orbitals Fe's Mössbauer splittings were mostly 1.6 to 3 times too large."}, "notes": ["The gradients are for atoms at rest. Vzz is the tensor's principal value of largest size. A coupling is the size of eQVzz/h, for the isotope's tabulated quadrupole moment Q (Stone, IAEA, INDC(NDS)-0833, 2021). A site's number counts its element's sites in the structure's order.", "Spin–orbit coupling is left out, which can move the gradients at and beside Np. In our tests it moved some heavy elements' by next to nothing, and Bi's in Bi₂Se₃ by over half.", "We haven't compared a gradient at Ac with measurement, so the known error doesn't cover it.", "The gradients are those of the magnetic state, whose order, uneven filling of the orbitals or slight distortion can give a site a gradient or an asymmetry that the structure's symmetry forbids. Where it makes a site's atoms differ, the largest is given. An NQR line leaves out the hyperfine field of that order, which would split it.", "The remaining notes are on the crystal's structure and ground state.", "A partly filled 5f shell has several states in r²SCAN, and a calculation can end in one that is up to 0.1 eV per atom above the lowest, with another gap and another ranking of the magnetic orders.", "The ground state's moments on neptunium are the spins alone, without the orbital moments that spin–orbit coupling brings. The real moments on neptunium, and their order, may be quite different, or they may vanish.", "r²SCAN puts the filled 5f levels of neptunium too high and the empty ones too low, so the real gap may be much wider than r²SCAN's.", "With spin–orbit coupling a gap in r²SCAN+rVV10 is usually too narrow, so it needn't be nearer the real one than the gap without.", "r²SCAN+rVV10 can choose the wrong magnetic order, or give one to a crystal that really has none."], "caution": "The crystal's structure or ground state is in some doubt; see the notes after the results.", "values": {"sites": {"K": {"Vzz_1e21_V_per_m2": -1.08, "asymmetry": 0.13, "Vzz_axis": "along c", "isotope": "39K", "quadrupole_coupling_size_MHz": 1.58, "highest_NQR_line_MHz": 0.79}, "Ac": {"Vzz_1e21_V_per_m2": 20.3, "asymmetry": 0.1}, "Np": {"Vzz_1e21_V_per_m2": null}, "S1": {"Vzz_1e21_V_per_m2": 0.49, "asymmetry": 0.47, "isotope": "33S", "quadrupole_coupling_size_MHz": 0.82, "highest_NQR_line_MHz": 0.425}, "S2": {"Vzz_1e21_V_per_m2": 1.54, "asymmetry": 0.65, "isotope": "33S", "quadrupole_coupling_size_MHz": 2.58, "highest_NQR_line_MHz": 1.38}}}, "structure": {"cell": {"a": 7.508, "b": 12.766, "c": 7.692, "beta": 108.73}, "sites": [["K", "4g", 0, 0.1699, 0], ["Ac", "4h", 0, 0.3353, 0.5], ["Np", "2c", 0, 0, 0.5], ["S", "4i", 0.2318, 0, 0.2943], ["S", "8j", 0.221, 0.1564, 0.7049]], "relaxed_in": "r²SCAN+rVV10", "starting_structure": "a calculated one from the Alexandria database"}, "ground_state": {"method": "r²SCAN+rVV10", "program": "dft", "energy_above_hull_meV_per_atom": 85, "magnetic_order": "ferromagnetic", "kind_of_order_is_decided_in_this_method": false}, "notes_on_the_results": {"notes": ["In 10²¹ V/m², Vzz comes out as +13.7 (asymmetry 0.54) at Np. That isn't given as a value, since the f shell may be partly filled, and this calculation can't be relied on for which of its orbitals are filled.", "The remaining notes are on the crystal's structure and ground state.", "The magnetic order is undecided, since the lowest states are too close to rank with confidence. The spins lie 7.4 Å or more apart and hardly couple, so they would be paramagnetic at all but the lowest temperatures.", "The gap depends on the order: in r²SCAN+rVV10 and on the same k-points, another state, with opposed spins and no net moment, has a gap that is 0.12 eV wider."]}, "run_times": {"this_property": ["r²SCAN+rVV10 single point with electric field gradients (11 atoms, 150 k-points, spin-polarised): 1.8 min on 16 vCPUs (AMD EPYC)."]}}